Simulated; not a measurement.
{"formula": "CeMgAg", "space_group": "P-62m", "property": "phonon-limited electrical resistivity", "method": {"name": "An attempt at harmonic phonons and their coupling to each spin's electrons by linear response in PBEsol, without spin–orbit coupling, and then at the Boltzmann equation with the spins held as they came out, whose result our own script scales to the converged plasma energies", "program": "dft"}, "notes": ["Magnons and disorder of the spins are left out. They add to the resistivity and mix the two spins' currents, the more so the nearer the ordering temperature is, which isn't calculated here. PBEsol treats the f electrons of Ce as ordinary band electrons, which is wrong where they are nearly localised. Spin–orbit coupling, which mixes the spins, is left out too, and may matter with Ce.", "These numbers are for spins that are held in order, which can itself make directions differ. If the real crystal orders only below 300 K, or not at all, then at 300 K its current isn't polarised, and any disordered moments may scatter more than the phonons do.", "It's in PBEsol since we don't run r²SCAN's linear response on magnets.", "The remaining notes are on the crystal's structure and ground state.", "r²SCAN leaves the 4f electron of trivalent Ce at the Fermi level, which can make an insulator a metal. A partly filled 4f shell has several states in r²SCAN, and a calculation can end in one that is up to 0.1 eV per atom above the lowest.", "r²SCAN can give a metal moments that are too large, or that the real one lacks, and can choose the wrong order."], "caution": "Some of these results are doubtful; see the notes after them.", "structure": {"cell": {"a": 7.886, "c": 4.277}, "sites": [["Ce", "3f", 0.4171, 0, 0], ["Mg", "3g", 0.7624, 0, 0.5], ["Ag", "1a", 0, 0, 0], ["Ag", "2d", "1/3", "2/3", 0.5]], "relaxed_in": "r²SCAN", "starting_structure": "a calculated one from the Materials Project"}, "values": {"resistivity_300K_microohm_cm": null}, "ground_state": {"method": "r²SCAN", "program": "dft", "energy_above_hull_meV_per_atom": 0, "magnetic_order": "ferromagnetic"}, "notes_on_the_results": {"notes": ["No value is given. Its Fermi surface has features that are too fine for the mesh. There were 3 runs, in which the phonons' mesh, the k-points and the Fermi surface's mesh stood for supercells of the following widths. At 13, 27 and 80 Å, the Fermi surface wasn't well resolved. At 13, 27 and 107 Å, the same happened. At 13, 27 and 160 Å, the run lacked the memory.", "The run's numbers follow all the same. They may be far off.", "The DFT code relaxed the crystal again in PBEsol, starting from the ground state's magnetic order, where its volume is 8.0% smaller and its cell's proportions change by 10%. The moments within its atoms' spheres are 39% below the ground state's, and its net moment is 0.83 μB per formula unit, against the ground state's 1.47. Linear response gave its harmonic phonons and their coupling to each spin's electrons, on a mesh that stands for a supercell 13 Å wide.", "With the spins held as they came out, the Boltzmann equation gives a perfect crystal 102 μΩ cm from phonons at 300 K, as the inverse of its mean conductivity. It is 187 in the plane of a and b, and 53.4 along c. The mean free path, weighted by the current, is 2.33 nm. That is so short that a real crystal's resistivity would begin to saturate.", "Carriers, in PBEsol: those of the majority spin have a plasma energy of 0.77 eV and 1.34 states per eV per atom, with λ = 0.21 and λ_tr = 0.21. Those of the minority have a plasma energy of 2.20 eV and 0.68 states per eV per atom, with λ = 0.69 and λ_tr = 0.66. λ_tr counts each collision by how much it turns the current.", "By Ziman's formula, each spin's conductivity goes as its plasma energy squared over λ_tr. If only phonons scatter, and no collision flips a spin, the current's spin polarisation is then −45% in the mean over directions, and runs from −55% to −28% with the direction.", "By Drude's formula, the resistivity is scaled from the plasma energies on the Fermi surface's mesh to the converged ones. On half as many points along each axis of that mesh, it differs by up to 10%. For a spin that carries much of the current, the density of states on the mesh for the Fermi surface is 27% below the converged one, so λ is probably about as much too low. These numbers are from the run at 13, 27 and 107 Å. At q = (0, 0, 0.5) and q = (0.5, 0, 0.5) in the reciprocal axes of the cell that is given, where a distortion would double the primitive cell, the phonons are merely interpolated, so an instability there could be missed."], "on_the_method": {"known_error": "It leaves out magnons and disorder of the spins, and in our tests it gave 0.24 to 0.79 times the measured resistivities of seven magnets that are ordered at 300 K, and Fe's current a polarisation of 21%, against 77% measured in a film (arXiv:2412.20531), but no crystal in those tests has f electrons among its bands. Those runs had passed the checks that this one failed."}}, "run_times": {"this_property": ["PBEsol single point, 2 runs (9 atoms, spin-polarised): 10 s (54 k-points) and 27 s (539 k-points) on 4 vCPUs (AMD EPYC).", "PBEsol relaxation, 2 runs (9 atoms, 225 k-points, spin-polarised): 10 s (2 steps) and 23 s (8 steps) on 16 vCPUs (AMD EPYC).", "PBEsol DFPT electron–phonon coupling with its ground state and Boltzmann resistivity, 2 runs (9 atoms, 96 k-points, 12-point q-mesh, spin-polarised): 41 min (2,592-point fine k- and q-mesh) and 61 min (6,144-point fine k- and q-mesh) on 60 vCPUs (Intel Xeon).", "PBEsol DFPT electron–phonon coupling with its ground state and Boltzmann resistivity, out of memory (9 atoms, 96 k-points, 12-point q-mesh, spin-polarised): 45 min on 60 vCPUs (Intel Xeon).", "Together these used 147 vCPU-hours."]}}